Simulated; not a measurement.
{"formula": "Ti2ON", "space_group": "P4/mmm", "property": "magnetic ground state among collinear orders", "method": {"name": "r²SCAN", "program": "dft", "known_error": "On metals with no moment on V to Ni or in an f shell in our tests, it told rightly whether a magnet has a net moment or is an antiferromagnet in 4 of 7, gave moments to 7 of 18 that have no magnetic order, and made weak magnets' moments several times too large. Its competing phases and elements may have used one too. Put on one zero, their energies agreed within 0.13 meV per atom in nine of ten, but about one magnetic run in fifty ended in another state."}, "notes": ["The moments are spins alone, and a site's is that within a sphere whose radius is about 0.4 of its atom's shortest bond.", "A label such as Ti2 counts that element's sites, in the structure's order."], "caution": "Some of these results are doubtful; see the notes after them.", "structure": {"cell": {"a": 3, "c": 4.247}, "sites": [["Ti", "1a", 0, 0, 0], ["Ti", "1d", 0.5, 0.5, 0.5], ["O", "1b", 0, 0, 0.5], ["N", "1c", 0.5, 0.5, 0]], "relaxed_in": "r²SCAN", "starting_structure": "an ordered model of a disordered alloy, made by putting other elements into a structure from the Materials Project or the Crystallography Open Database and relaxing it with the learned potential PET-OMat"}, "values": {"magnetic_order": "antiferromagnetic", "kind_of_order_is_decided_in_this_method": false, "net_moment_μB_per_formula_unit": 0.0, "site_moments_μB": {"Ti2": [0.33, -0.33]}, "list_of_orders": [{"order": "the ground state's order (spins opposed in half of the Ti2–Ti2 pairs at 3.00 Å and all at 4.24 Å)", "energy_meV_per_magnetic_atom": -2.2}, {"order": "no moments", "energy_meV_per_magnetic_atom": 0}]}, "ground_state": {"method": "r²SCAN", "program": "dft", "energy_above_hull_meV_per_atom": 130}, "notes_on_the_results": {"notes": ["By their coarse meshes of k-points, the list's energies can be several meV off.", "The magnetic order is undecided, since the lowest states are too close to rank with confidence. The values are for one of them. Spins are opposed in half of the Ti2–Ti2 pairs at 3.00 Å and in all at 4.24 Å. The spins form alternating (101) layers, 2.5 Å apart. The pairs that O or N bridges at over 140° are Ti–O–Ti at 4.24 Å (180°), all opposed; and Ti–N–Ti at 4.25 Å (180°), all opposed. Only some starts reach its moments, and DFT often gives such a metal moments that the real one lacks, so this one's may not be real.", "This is the lowest state found from nine collinear starts. The list's distances and energies, per magnetic atom, are from rougher runs with fewer k-points, on the structure relaxed from parallel spins. With the full k-points, and relaxed only where that promised a gain, this state lies 2.2 meV per magnetic atom below the state without moments. Relaxing this order promised next to no gain, so its structure is the one to which the parallel start relaxed. The atoms that count as magnetic here are half of the Ti."]}}